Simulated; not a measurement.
{"formula": "GaAlSb2", "space_group": "P-4m2", "property": "a dopant's or impurity's charge states, levels and formation energy", "of": {"defect": "Zn on Ga's site"}, "series": ["Guests on Ga's site in GaAlSb2 (P-4m2)", "Zn on Ga's site in different crystals"], "results": {"r²SCAN+rVV10": {"method": {"name": "r²SCAN+rVV10 supercell at one k-point, searched from several starting structures in PBEsol, corrected for its size, and set against HSE06's band edges, with the energies of the states that are stable or nearly so from a larger supercell of 96 atoms at four k-points", "program": "VASP 6.6.1 for the supercells and the alignment of the band edges, and our DFT code for the host's permittivities, gap in HSE06 and competing phases, with our own scripts for the search, the relaxations and the size correction", "known_error": "As it's run here, 23 levels of single acceptors were 0.20 eV from measured ones on average, or 48% of their mean depth, and mostly too deep. It gave no value for 1 more, which may be the harder ones. The tests of the method as it's run here weren't blind: the calculation, and our rules for which values count, were refined after results on those cases had been seen, though nothing was fitted to them. With earlier builds and no larger supercell, a blind test missed our pass mark on 15 acceptors, whose depths were 0.20 eV from measured ones on average (75% of the mean depth), and mostly too large. Formation energies were checked only for 8 interstitial 3d metals in Si, and were 0.43 eV (16%) from measured ones on average, and mostly too low.", "formation_energies": "They are VASP's, all raised by 0.01 eV, which is our DFT code's difference from it on single points at a charge of −1, each with its own elements. That is because VASP's PAW files here are lighter."}, "values": {"host_band_gap_in_HSE06_eV": 1.09, "stable_charges": [0, -1], "transition_levels": [{"charges": "0/-1", "rests_on": "a hydrogen-like model with r²SCAN's band mass", "above_valence_band_eV": 0.02, "below_conduction_band_eV": 1.07, "kind": "shallow acceptor"}], "formation_energy_with_fermi_level_at_valence_band_top_eV": {"0": 0.51, "-1": 0.54}, "formation_energy_with_fermi_level_in_mid_gap_eV": -0.01, "growth_for_these_energies": {"favours_the_defect": "most", "chemical_potentials_from_elements_at_0_K_eV": {"Zn": 0.0, "Ga": -0.3}, "in_equilibrium_with": ["solid ZnSb from the Materials Project", "solid GaSb from the Materials Project"]}}, "bader_charges": {"method": "Bader's partition of r²SCAN+rVV10's density in our DFT code, on VASP's structures and spins, in units of e. They are usually much smaller than formal charges.", "by_the_cell's_charge": {"−1": {"guest": 0.34, "atom_that_it_replaces": 0.4, "nearest_neighbours": [{"element": "Sb", "count": 4, "mean_charge": -1.2, "in_the_perfect_crystal": -1.12}]}}}, "second_code": {"method": "Our DFT code repeated the stable states in r²SCAN+rVV10 as single points on VASP's structures and spins, with its own PAW files and its own energies of the elements. It then searched each for a lower electronic state, with the spin free and the atoms held. The structures, the band edges, any change in a larger supercell and any hydrogen-like estimate are taken from the first calculation, so those aren't checked.", "formation_energy_from_the_elements_in_mid_gap": {"VASP_eV": 0.28, "dft_eV": 0.29, "difference_as_percent": 3.9}, "search_by_charge": {"−1": "It found no state more than 0.05 eV lower."}}}, "HSE06": {"method": {"name": "HSE06 supercell at one k-point, with the atoms relaxed from where r²SCAN+rVV10 left them after a search in PBEsol, and corrected for its size, with r²SCAN+rVV10's changes of energy in a larger supercell of 96 atoms at four k-points", "program": "Our DFT code, after the semilocal runs in VASP 6.6.1, with our own scripts for the search, the relaxations and the size correction", "known_error": "As it's run here, 22 levels of single acceptors were 0.12 eV from measured ones on average, or 29% of their mean depth. It gave no value for 2 more, which may be the harder ones. The tests of the method as it's run here weren't blind: the calculation, and our rules for which values count, were refined after results on those cases had been seen, though nothing was fitted to them."}, "values": {"host_band_gap_eV": 1.09, "stable_charges": [0, -1], "transition_levels": [{"charges": "0/-1", "rests_on": "a hydrogen-like model with r²SCAN's band mass", "above_valence_band_eV": 0.02, "below_conduction_band_eV": 1.07, "kind": "shallow acceptor"}]}}, "DD-RSH-CAM": {"method": {"name": "DD-RSH-CAM supercell at one k-point, with the atoms relaxed from where r²SCAN+rVV10 left them after a search in PBEsol, and corrected for its size, with r²SCAN+rVV10's changes of energy in a larger supercell of 96 atoms at four k-points", "program": "Our DFT code, after the semilocal runs in VASP 6.6.1, with our own scripts for the search, the relaxations and the size correction", "known_error": "As it's run here, 20 levels of single acceptors were 0.53 eV from measured ones on average, or 122% of their mean depth, and mostly too deep. We count that as a miss. It gave no value for 4 more, which may be the harder ones. The tests of the method as it's run here weren't blind: the calculation, and our rules for which values count, were refined after results on those cases had been seen, though nothing was fitted to them."}, "values": {"host_band_gap_eV": 1.16, "stable_charges": [0, -1], "transition_levels": [{"charges": "0/-1", "rests_on": "a hydrogen-like model with r²SCAN's band mass", "above_valence_band_eV": 0.02, "below_conduction_band_eV": 1.14, "kind": "shallow acceptor"}]}}}, "agreement": "The functionals r²SCAN+rVV10, HSE06 and DD-RSH-CAM agree that this defect can turn negative (an acceptor level), and that it is stable at a charge of 0 and −1. A level counts here however deep it is, and needn't dope the crystal. The one level that can be compared is (0/−1): r²SCAN+rVV10, HSE06 and DD-RSH-CAM make it shallow by the same hydrogen-like model, and differ by under 1% of the gap. These results aren't independent: the hybrids start from r²SCAN+rVV10's structures and spins, or from each other's, and try no other charge, and r²SCAN+rVV10 takes HSE06's band edges.", "formation_energy_from_the_elements_in_mid_gap": {"about": "The guest comes from its element at 0 K, and any atom that it replaces returns to its own, so no compound limits their chemical potentials. The Fermi level is in the middle of HSE06's gap, and each method has its own lowest charge there. The elements have r²SCAN's structures and magnetic orders in each method, but for weak moments and moves worth under 0.05 eV, and any change that r²SCAN found in a larger supercell is added in each. Unless it's noted otherwise, the r²SCAN and rev-vdW-DF2 values are VASP's, shifted by our DFT code's difference from it on single points in r²SCAN. The HSE06 value comes from the same code and supercells as its levels, with no dispersion forces. The rev-vdW-DF2 value comes from single points in VASP on r²SCAN's structures and spins, at each charge within 0.5 eV of the lowest in r²SCAN. HSE06's and rev-vdW-DF2's formation energies haven't been checked against measurements.", "r²SCAN+rVV10": {"program": "VASP, shifted towards our DFT code", "charge": -1, "energy_eV": 0.29}, "HSE06": {"program": "our DFT code", "charge": -1, "energy_eV": 0.23, "by_charge_with_fermi_level_at_valence_band_top_eV": {"−1": 0.78}}, "rev-vdW-DF2": {"program": "VASP, shifted towards our DFT code", "charge": -1, "energy_eV": 0.22}, "agreement": {"on_the_sign": "they agree", "spread_eV": 0.07, "spread_as_percent_of_the_mean_size": 28}}, "explaining_quantities": {"about": "These are for the first supercell, and the charges that came out stable, except those whose energy is only an estimate. Each functional relaxes from the last one's structure, and stops once it's predicted to gain under 8 meV more (16 in r²SCAN, after its first step), so distances may be a few hundredths of an Å off its own minimum, or still the last one's. One k-point can split bonds that should be equal, by as much as 6% for a soft centre in a narrow gap, and so a splitting of that size doesn't show a real distortion. A guest's move off its site may be false too. Orbitals are Kohn–Sham ones at the supercell's one k-point, which misses the band edges, and count from that functional's own valence-band top with no correction for the cell's charge, so they aren't transition levels. The nearest atoms needn't all be bonded.", "host_band_edges_on_r²SCAN+rVV10's_structure_with_the_mean_potentials_aligned": {"r²SCAN+rVV10": {"valence_band_top_eV": 0.0, "conduction_band_bottom_eV": 0.73}, "HSE06": {"valence_band_top_eV": -0.23, "conduction_band_bottom_eV": 0.86}}, "host_static_permittivity_in_r²SCAN_principal_values": [13.6, 13.6, 13.6], "r²SCAN+rVV10": {"moments_and_shares": "within VASP's atomic spheres", "nearest_atoms_of_the_replaced_atom_Å": {"Sb": [2.65, 2.65, 2.65, 2.65]}, "by_charge": {"-1": {"no_atom_moved_in_this_functional": true, "nearest_atoms_Å": {"Sb": [2.61, 2.61, 2.61, 2.61]}, "guest_off_its_site_Å": 0.01, "largest_move_of_a_host_atom_Å": 0.05, "the_cell's_moment_μB": 0, "highest_filled_orbital": {"eV": -0.06, "percent_on_the_guest": 3}, "lowest_empty_orbital": {"eV": 1.5, "percent_on_the_guest": 1}}}}, "HSE06": {"moments_and_shares": "Hirshfeld's and Voronoi's, in our DFT code", "nearest_atoms_of_the_replaced_atom_Å": {"Sb": [2.65, 2.65, 2.66, 2.66]}, "by_charge": {"-1": {"nearest_atoms_Å": {"Sb": [2.63, 2.63, 2.63, 2.64]}, "guest_off_its_site_Å": 0.01, "largest_move_of_a_host_atom_Å": 0.04, "the_cell's_moment_μB": 0, "highest_filled_orbital": {"eV": -0.09, "percent_on_the_guest": 3}, "lowest_empty_orbital": {"eV": 1.89, "percent_on_the_guest": 1}}}}, "DD-RSH-CAM": {"moments_and_shares": "Hirshfeld's and Voronoi's, in our DFT code", "nearest_atoms_of_the_replaced_atom_Å": {"Sb": [2.66, 2.66, 2.66, 2.66]}, "by_charge": {"-1": {"nearest_atoms_Å": {"Sb": [2.64, 2.64, 2.65, 2.65]}, "guest_off_its_site_Å": 0.01, "largest_move_of_a_host_atom_Å": 0.04, "the_cell's_moment_μB": 0, "highest_filled_orbital": {"eV": -0.08, "percent_on_the_guest": 3}, "lowest_empty_orbital": {"eV": 1.89, "percent_on_the_guest": 1}}}}}, "structure": {"host": {"relaxed_in": "r²SCAN+rVV10", "relaxed_by": "our DFT code", "cell": {"a": 4.338, "c": 6.129}, "sites": [["Ga", "1a", 0, 0, 0], ["Al", "1c", 0.5, 0.5, 0.5], ["Sb", "2g", 0, 0.5, 0.2487]], "starting_structure": "an ordered model of a disordered alloy, made by putting other elements into a structure from the Materials Project or the Crystallography Open Database and relaxing it with the learned potential PET-OMat"}, "defect_in_r²SCAN+rVV10": {"supercell_vectors_Å": [[-4.338, -8.677, -6.129], [4.338, -8.677, 6.129], [-8.677, 4.338, 6.129]], "the_16_nearest_atoms_from_the_guest_by_charge_Å": {"-1": [["Sb", 0.0, 2.13, 1.5], ["Sb", 0.0, -2.13, 1.5], ["Sb", -2.13, -0.01, -1.51], ["Sb", 2.13, 0.0, -1.51], ["Ga", -0.01, 4.31, 0.03], ["Ga", 4.31, 0.0, -0.02], ["Ga", -4.31, -0.01, -0.04], ["Ga", 0.0, -4.32, 0.03], ["Al", -2.19, 2.14, -3.05], ["Al", 2.18, 2.14, -3.06], ["Al", -2.14, 2.18, 3.05], ["Al", -2.14, -2.19, 3.06], ["Al", 2.14, -2.19, 3.05], ["Al", 2.19, -2.14, -3.06], ["Al", 2.14, 2.19, 3.06], ["Al", -2.19, -2.15, -3.05]]}}}, "notes": {"on all the methods": ["Charges from +1 to −1 were calculated, in a supercell of 48 atoms whose images lie 11.5 Å apart. There, at one mean-value k-point, away from Γ, VASP relaxed 13 defect structures with PBEsol, and then, with r²SCAN+rVV10, the best at each charge that the defect held. A relaxation stops, often at its first step in the second functional, once it is predicted to gain under 4 meV more in the first or 8 meV in the second (16 after its first step), and that gain is counted. One that runs out of steps may have up to 50 meV left. The size correction (after Kumagai and Oba) uses a static permittivity of 13.6. Of the structures in PBEsol, 4 began from random distortions, at a charge of −1. Where PBEsol left other forms near the best there, the lowest few were relaxed in r²SCAN+rVV10 too. That stage found no clearly lower state that is counted.", "Only the nearest neighbours are listed, so longer bonds may be left out.", "Every value leaves out spin–orbit coupling, which in r²SCAN+rVV10 narrows the host's gap by 0.21 eV (28%).", "The host was relaxed with its symmetry kept. On a coarser k-mesh that both codes took, VASP's gap with the supercell's PAW files differs from our DFT code's in HSE06 by +0.032 eV (+2.9%), and in DD-RSH-CAM by +0.132 eV (+11.2%). The conduction-band bottom is set by our DFT code's gap, so depths below it from VASP's cells would change by as much against VASP's own.", "DD-RSH-CAM's share of exact exchange comes from the electronic permittivity in r²SCAN, and wasn't made self-consistent. Fitted to the screening in the random-phase approximation on r²SCAN's bands, its inverse range is 1.15 Å⁻¹.", "The search can still miss a lower structure. In 91 settled defects of a random sample, twelve further random starting structures at each charge that they held lowered the least energy at some Fermi level by over 0.1 eV in 11, in r²SCAN's first supercell. The median of those falls was 0.4 eV (17% of the gap), and the largest 1.9 eV. Counting unstable charges too, 27 of 424 states fell by over 0.1 eV. This record's values include no such further random structures.", "To scale any error here, 0.1 eV is 9.1% of this crystal's gap in HSE06. The tests and other runs of ours that the methods' notes cite mostly used earlier builds of the programs."], "on r²SCAN+rVV10": ["Aligned by the mean electrostatic potential, HSE06's valence-band top lies 0.23 eV below r²SCAN+rVV10's, and its conduction-band bottom 0.13 eV above r²SCAN+rVV10's, whose gap is 0.73 eV with the supercell's settings. Unless it is said below, a deep level stays put while those edges move, so its depth changes by that edge's shift.", "With r²SCAN+rVV10, VASP also relaxed the states that are stable or nearly so in a larger supercell, of 96 atoms whose images lie 15.0 Å apart, and corrected them likewise. That changed their energies by −0.01 eV at −1. In that cell they and the perfect crystal were last relaxed with four k-points in place of one, which by itself changed their energies by up to 0.01 eV. The results include those changes, while the structures are the first cell's. Any other charge takes the change of the nearest one that was repeated. Counting from the valence-band top, the first cell alone gave (0/−1) shallow, about 0.022 eV from the valence-band top by a hydrogen-like model.", "The level (0/−1) is shallow: no deeper state of its hole was found by a search that began in PBEsol, and a hydrogen-like model with a calculated band mass of 0.3 free-electron masses binds it by roughly 0.022 eV.", "At a charge of −1, it has 4 Sb at 2.61 Å, where Ga had 4 Sb at 2.65 Å.", "These energies put the crystal 4 meV per atom above its competing phases of other formulas, which is within the functional's error, so it is taken as level with them, which narrows the chemical potentials' range or fixes them.", "With the Fermi level less than 0.56 eV below the conduction-band bottom its energy is below zero, so it would form until it had pushed the Fermi level back.", "The chemical potentials rest on energies at 0 K in r²SCAN+rVV10, by our DFT code, of the elements, the host and any competing phases, each relaxed within its symmetry and searched for lower magnetic states in small cells. Those phases were picked from lists of known and predicted crystals by earlier calculations and learned potentials' estimates, so one may have been missed. Unmeasured cells that seem to be only the host with a little of the guest weren't counted.", "The formation energy depends only on the difference between the two chemical potentials, and other pairs may give the same."], "on HSE06": ["Our DFT code then relaxed the perfect cell and two of the defect's structures in HSE06, on the same lattice but without dispersion forces. The perfect cell's atoms moved by up to 0.01 Å, which gained 0.00 eV, and the defect's structures were given the same moves beforehand. The valence-band top and the gap of 1.09 eV are HSE06's by our DFT code for the crystal's own cell, whose atoms were relaxed likewise, but on a k-mesh and with its symmetry kept. That hardly changed the gap.", "At each structure's end our DFT code searched for a lower electronic state, with the net spin free. The atoms were held in that search, so it can miss a state that is lower only once they have moved. For the states that count it found none more than 0.03 eV lower.", "With r²SCAN+rVV10, VASP also relaxed the states that are stable or nearly so in a larger supercell, of 96 atoms whose images lie 15.0 Å apart, and corrected them likewise. That changed their energies by −0.01 eV at −1. In that cell they and the perfect crystal were last relaxed with four k-points in place of one, which by itself changed their energies by up to 0.01 eV. HSE06 wasn't run in that cell, and its energies at those charges are given the same changes. Any other charge takes the change of the nearest one that was repeated.", "As the Fermi level rises through the gap, the defect's charge goes from 0 to −1. (0/−1) is shallow: no deeper state of its hole was found, and a hydrogen-like model with a calculated band mass of 0.3 free-electron masses binds it by roughly 0.022 eV. No positive state was found to be stable in the gap.", "Counting from the valence-band top, the study from r²SCAN+rVV10's energies, in the same gap, has (0/−1) shallow, about 0.022 eV from the valence-band top by a hydrogen-like model.", "At a charge of −1, it has 4 Sb at 2.63 Å, where Ga had 4 Sb at 2.65 Å.", "In HSE06 some of the charge is in a band at a charge of 0, so that state is left out.", "The defect's own relaxation in HSE06 gained 0.01 eV at −1.", "These further numbers aren't settled. A state at a charge of 0 isn't counted, since some of the charge is in a band. If it is counted, then by HSE06's own states, at 0 and −1, (0/−1) lies 0.12 eV above the valence-band top. The energy of so spread a hole depends on the cell. At its one k-point, the perfect crystal's highest filled level lies 0.19 eV below the valence-band top, and the hole gains up to 0.09 eV by exchange with itself.", "A shallow level's depth isn't the hybrid's own, since the model takes the mass and permittivity that the study in r²SCAN used."], "on DD-RSH-CAM": ["Our DFT code then relaxed the perfect cell and two of the defect's structures in DD-RSH-CAM, on the same lattice but without dispersion forces. The perfect cell's atoms moved by up to 0.02 Å, which gained 0.02 eV, and the defect's structures were given the same moves beforehand. The valence-band top and the gap of 1.16 eV are DD-RSH-CAM's by our DFT code for the crystal's own cell, whose atoms were relaxed likewise, but on a k-mesh and with its symmetry kept. That narrowed the gap by 0.01 eV. DD-RSH-CAM's share of exact exchange falls from 100% at short range to 8% at long range, which is the inverse of the crystal's electronic permittivity, and is half way between at 0.4 Å.", "At each structure's end our DFT code searched for a lower electronic state, with the net spin free. The atoms were held in that search, so it can miss a state that is lower only once they have moved. For the states that count it found none more than 0.03 eV lower.", "With r²SCAN+rVV10, VASP also relaxed the states that are stable or nearly so in a larger supercell, of 96 atoms whose images lie 15.0 Å apart, and corrected them likewise. That changed their energies by −0.01 eV at −1. In that cell they and the perfect crystal were last relaxed with four k-points in place of one, which by itself changed their energies by up to 0.01 eV. DD-RSH-CAM wasn't run in that cell, and its energies at those charges are given the same changes. Any other charge takes the change of the nearest one that was repeated.", "As the Fermi level rises through the gap, the defect's charge goes from 0 to −1. (0/−1) is shallow: no deeper state of its hole was found, and a hydrogen-like model with a calculated band mass of 0.3 free-electron masses binds it by roughly 0.022 eV. No positive state was found to be stable in the gap.", "Counting from the valence-band top, the study from r²SCAN+rVV10's energies, in HSE06's gap of 1.1 eV, has (0/−1) shallow, about 0.022 eV from the valence-band top by a hydrogen-like model.", "At a charge of −1, it has 4 Sb at 2.64 Å, where Ga had 4 Sb at 2.66 Å.", "In DD-RSH-CAM some of the charge is in a band at a charge of 0, so that state is left out.", "The defect's own relaxation in DD-RSH-CAM gained 0.01 eV at −1.", "These further numbers aren't settled. A state at a charge of 0 isn't counted, since some of the charge is in a band. If it is counted, then by DD-RSH-CAM's own states, at 0 and −1, (0/−1) lies 0.17 eV above the valence-band top. The energy of so spread a hole depends on the cell. At its one k-point, the perfect crystal's highest filled level lies 0.19 eV below the valence-band top, and the hole gains up to 0.14 eV by exchange with itself.", "A shallow level's depth isn't the hybrid's own, since the model takes the mass and permittivity that the study in r²SCAN used."]}, "run_times": ["HSE06 single point, with a search for lower states, in our DFT code (48 atoms): 128 s on 8 vCPUs (AMD EPYC).", "HSE06 relaxation, with a search for lower states, in our DFT code, 3 runs (48 atoms): 73 to 655 s each on 8 vCPUs (AMD EPYC, Intel Xeon).", "HSE06 band edges of the host in our DFT code (4 atoms): 7 s on 16 vCPUs (AMD EPYC).", "HSE06 relaxation of the host's own cell in our DFT code (4 atoms): 20 s on 8 vCPUs (Intel Xeon).", "HSE06 band edges of the host in our DFT code (4 atoms): 28 s on 8 vCPUs (Intel Xeon).", "DD-RSH-CAM single point, with a search for lower states, in our DFT code (48 atoms): 149 s on 8 vCPUs (AMD EPYC).", "DD-RSH-CAM relaxation, with a search for lower states, in our DFT code, 3 runs (48 atoms): 109 to 380 s each on 8 vCPUs (AMD EPYC).", "DD-RSH-CAM band edges of the host in our DFT code (4 atoms): 7 s on 16 vCPUs (AMD EPYC).", "DD-RSH-CAM relaxation of the host's own cell in our DFT code (4 atoms): 11 s on 8 vCPUs (AMD EPYC).", "DD-RSH-CAM band edges of the host in our DFT code (4 atoms): 43 s on 8 vCPUs (Intel Xeon).", "HSE06 single point of a reference in our DFT code, 2 runs (2 to 4 atoms): 15 to 23 s each on 8 vCPUs (AMD EPYC).", "r²SCAN+rVV10 single point, with a search for lower states, in our DFT code, 2 runs (48 atoms): 37 to 51 s each on 8 vCPUs (AMD EPYC).", "r²SCAN+rVV10 single point of a reference in our DFT code, 2 runs (2 to 4 atoms): 6 s each on 8 vCPUs (AMD EPYC)."]}